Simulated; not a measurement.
{"guest": "Cl", "face": "RhAl(110)", "about": "Cl in place of Rh, from the face inwards. That bears on whether it gathers at the face of a growing film of RhAl, or is buried in it. The face was cut from the crystal with a = 2.99 Å, with Al and Rh outermost.", "method": "Plane-wave PAW DFT in VASP 6.6.1, with its usual datasets at 450 eV. rev-vdW-DF2 made the structures, from the proposals of the learned potential PET-MAD. RPBE, BEEF-vdW and r²SCAN+rVV10 are single points on those, with all lengths scaled to each one's own lattice. The face is an ideal one, in a small cell with no other defect, and energies are electronic unless they say otherwise. The slab is Al36Rh36, 10.7 Å thick with its lowest 24 atoms held, in a cell of 0.76 nm² by 24.1 Å. Its k-mesh is 3×3 for structures and 4×4 shifted for energies, which are extrapolated from a Gaussian smearing of 0.2 eV, and have a dipole correction. The slab's runs have no spin, and each state was tested for a magnet from one start in rev-vdW-DF2. Against rev-vdW-DF2's, lengths are +1.1% in RPBE, +0.7% in BEEF-vdW, -0.5% in r²SCAN+rVV10. The guest is counted from HCl less ½ H2, in the gas, and the atom that it replaces from solid Rh, which needn't be in equilibrium with this compound.", "search": "One Rh atom was replaced in each of 3 of its planes. At each site, PET-MAD relaxed 32 starts up to 1.5 Å off the site, and DFT the lowest one or two that stayed within 2.4 Å of it and left the other atoms on theirs. Any structure in which whole planes of the film had slid was set aside, even if lower, since these values are for the unfaulted film. The guest may be lower between the atoms, on top of the face, or where a neighbour has filled the site, none of which is sought here, and nor is any barrier.", "known_errors": ["Our check against measurements, mostly quoted ones, had only lone atoms in pure metals, with no halogen and only two on a lattice site. It added the interstitials' zero-point energies. For the deepest H's energy against the enthalpy of solution in the bulk, in 14 cases (H), rev-vdW-DF2 was off by a mean 0.11 eV (24% of their mean size), and by 21% in the changes between them, which met our mark. The first figure is 42% in RPBE, 52% in BEEF-vdW and 23% in r²SCAN+rVV10. For the face's state against the deepest, beside the enthalpy of segregation, in 15 cases (C, S, Si and H), rev-vdW-DF2 was off by a mean 0.29 eV (23% of their mean size), and by 56% in the changes between them, which missed our mark. The first figure is 25% in RPBE, 25% in BEEF-vdW and 30% in r²SCAN+rVV10. Those on a lattice site were off by 0.70 eV (50%) and 0.75 eV (79%), against measurements that we had marked beforehand as weak.", "In random samples, the differences between a case's states and tops moved by a mean 0.01 eV (1% of their mean size) and at most 0.10 eV, in 174 cases, with two more k-points each way in rev-vdW-DF2. Lone atoms' formation energies then moved by a mean 0.01 eV (1% of their mean size) and at most 0.14 eV, in 171 cases. The Bader charges' grid wasn't tested.", "Our DFT code, a second code with its own datasets, differed on the energies between states and tops by a mean 0.02 eV (1% of their mean size) and at most 0.14 eV, in 122 cases, and in r²SCAN+rVV10 by a mean 0.02 eV (1% of their mean size) and at most 0.15 eV, in 122 cases. It didn't repeat the formation energies.", "On lattice sites, a larger slab moved those differences in rev-vdW-DF2 by a mean 0.11 eV (13% of their mean size) and at most 0.53 eV, in 18 cases, and the formation energies by a mean 0.09 eV (5% of their mean size) and at most 0.59 eV, in 20 cases.", "Between the atoms, a larger slab moved those differences in rev-vdW-DF2 by a mean 0.08 eV (4% of their mean size) and at most 0.37 eV, in 9 cases, and the formation energies by a mean 0.05 eV (4% of their mean size) and at most 0.20 eV, in 9 cases.", "With three times the starts, on the same potential, 1 of 119 states and 1 of 15 tops were new or over 0.05 eV lower."], "sites": [{"site_under_the_outermost_atoms_Å": 0.2, "outcome": "No minimum was found with the guest on that site. DFT's starts ended 2 with the guest over 2.4 Å from the site."}, {"site_under_the_outermost_atoms_Å": 2.3, "the_guest_lies": "in the site", "formation_energy_eV": {"rev-vdW-DF2": 4.22, "RPBE": 4.94, "BEEF-vdW": 4.66, "r²SCAN+rVV10": 4.9, "range": "0.72 eV, 15% of their mean size", "signs": "agree"}, "energy_over_that_at_4.3_Å_eV": {"rev-vdW-DF2": -1.03, "RPBE": -0.91, "BEEF-vdW": -0.93, "r²SCAN+rVV10": -1.07, "range": "0.16 eV, 16% of their mean size", "signs": "agree"}, "in_rev-vdW-DF2": {"move_off_the_site_Å": 0.76, "height_over_the_clean_face's_outermost_atoms_Å": -1.49, "nearest_neighbours_Å": {"Al": [2.55, 2.55, 2.72, 2.72, 2.73, 2.73], "Rh": [2.55, 2.55, 3.08, 3.09]}, "bader_charge_e": -0.9, "largest_move_of_a_film_atom_Å": 0.48, "it_and_its_neighbours_Å": "Cl 0.00 0.00 -1.49; Al -0.55 1.57 0.44; Al 0.55 -1.57 0.44; Rh 2.04 0.71 -0.13; Rh -2.04 -0.72 -0.13; Al 1.52 2.14 -2.18; Al -1.52 -2.15 -2.18; Al -2.54 0.71 -2.18; Al 2.54 -0.71 -2.18; Rh -0.98 2.82 -2.26; Rh 0.99 -2.82 -2.26"}}, {"site_under_the_outermost_atoms_Å": 4.3, "the_guest_lies": "in the site", "formation_energy_eV": {"rev-vdW-DF2": 5.25, "RPBE": 5.85, "BEEF-vdW": 5.59, "r²SCAN+rVV10": 5.97, "range": "0.72 eV, 13% of their mean size", "signs": "agree"}, "in_rev-vdW-DF2": {"move_off_the_site_Å": 0.62, "height_over_the_clean_face's_outermost_atoms_Å": -3.72, "nearest_neighbours_Å": {"Al": [2.39, 2.4, 2.67, 2.68, 2.75, 2.76], "Rh": [2.57, 2.69]}, "bader_charge_e": -0.98, "largest_move_of_a_film_atom_Å": 0.25, "it_and_its_neighbours_Å": "Cl 0.00 0.00 -3.72; Al -0.61 1.51 -1.97; Al 0.47 -1.57 -1.97; Rh 1.97 0.69 -2.22; Al 1.47 2.15 -4.33; Al 2.51 -0.75 -4.33; Rh -2.10 -0.74 -2.21; Al -1.57 -2.18 -4.32; Al -2.61 0.69 -4.32"}}], "doubts": ["Some of these results are doubtful; see the notes after them."], "notes_on_the_results": {"doubts": ["The state at 2.3 Å isn't the lowest that was found. A structure with the guest over 2.4 Å from the site lies 3.35 eV lower, in rev-vdW-DF2 on the structures' mesh, and such structures weren't sought for themselves."]}, "run_times": ["rev-vdW-DF2 single points on a crystal at several volumes in VASP, 2 runs (1 to 2 atoms): 361 to 419 s each on 16 vCPUs (AMD EPYC).", "RPBE single points on a crystal at several volumes in VASP, 2 runs (1 to 2 atoms): 27 to 28 s each on 16 vCPUs (AMD EPYC, Intel Xeon).", "BEEF-vdW single points on a crystal at several volumes in VASP, 2 runs (1 to 2 atoms): 242 to 402 s each on 16 vCPUs (AMD EPYC, Intel Xeon).", "r²SCAN+rVV10 single points on a crystal at several volumes in VASP, 2 runs (1 to 2 atoms): 82 to 111 s each on 16 vCPUs (AMD EPYC).", "a search with the learned potential PET-MAD, 4 runs (72 atoms): 47 to 87 s each on 16 vCPUs (AMD EPYC, Intel Xeon).", "rev-vdW-DF2 relaxation of a slab in VASP, with the learned potential PET-MAD choosing the steps, 7 runs (72 atoms): 767 to 3,304 s each on 16 vCPUs (AMD EPYC, Intel Xeon).", "rev-vdW-DF2 single point on a slab in VASP, with Bader's charges by critic2, 3 runs (72 atoms): 408 to 839 s each on 16 vCPUs (AMD EPYC).", "RPBE, BEEF-vdW and r²SCAN+rVV10 single points on a slab in VASP, 3 runs (72 atoms): 3,138 to 3,940 s each on 16 vCPUs (AMD EPYC).", "rev-vdW-DF2 test for spin in VASP, 3 runs (72 atoms): 4,074 to 9,857 s each on 16 vCPUs (AMD EPYC).", "rev-vdW-DF2 relaxation of a molecule, and its single points in four functionals, in VASP, 2 runs (2 atoms): 132 to 182 s each on 16 vCPUs (AMD EPYC)."]}